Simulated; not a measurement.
{"formula": "TlAgMnBr4", "space_group": "P2_1/m", "property": "relaxed structure and formation energy", "method": {"name": "r²SCAN+U+rVV10 (U = 1.7 eV on Mn)", "program": "our DFT code", "known_error": "On oxides and halides with a U in our tests, it missed measured formation enthalpies by 0.03 eV per atom and volumes by 2% on average. Its competing phases and elements may have used any of our builds. Put on one zero, their energies agreed within 0.13 meV per atom in nine of ten, but about one magnetic run in fifty ended in another state."}, "notes": ["A learned potential took the relaxation's first steps, and DFT finished it. No distortion of lower symmetry was looked for, except any that an order of spins or orbitals brings, so the crystal may be unstable against one.", "The values with spin–orbit coupling rest on a further run, with no atom moved and the spins started along c. All the others leave it out. In our tests on six compounds, our DFT code and VASP differed by 0.01 eV per atom on average in the coupling's effect on the formation energy.", "The hull is built from a list of measured and predicted phases of these elements, in the same method. Most of those were relaxed by a learned potential and then loosely by DFT, which in a few left the potential's cell as it was.", "The energies of the metals with a U, and of O₂, F₂ and Cl₂, each have a shift that is fitted to measured formation enthalpies.", "A label such as Br1 counts that element's sites, in the structure's order.", "The formation energy is relative to hcp Tl, fcc Ag, Mn's fitted energy and solid Br₂.", "Our list of phases has no other structure of this formula, so none was compared.", "In our tests on five chlorides and bromides, the gap in r²SCAN with a U was up to 1.5 eV too narrow.", "With spin–orbit coupling a gap in r²SCAN+U+rVV10 is usually too narrow, so it needn't be nearer the real one than the gap without.", "r²SCAN+U+rVV10 can choose the wrong magnetic order, or give one to a crystal that really has none."], "caution": "Some of these results are doubtful; see the notes after them.", "values": {"formation_energy_eV_per_atom": -0.882, "energy_above_hull_meV_per_atom": 71, "band_gap_eV": 3.16, "gap_is_direct": false, "least_direct_gap_eV": 3.23, "density_g_per_cm3": 5.51, "volume_Å3_per_atom": 29.59, "magnetic_order": "antiferromagnetic", "kind_of_order_is_decided_in_this_method": true, "net_moment_μB_per_formula_unit": 0.0, "formation_energy_with_spin_orbit_eV_per_atom": -0.852, "band_gap_with_spin_orbit_eV": 3.04, "dimensions_of_bonding": 3, "is_polar": false, "nearest_neighbours_Å": {"Mn–Br": 2.48, "Ag–Br": 2.66, "Tl–Br": 3.26}, "neighbours": {"Tl": "9 Br at 3.26 to 3.80 Å", "Ag": "5 Br (1 at 2.66, 2 at 2.80 and 2 at 2.93 Å) and 1 Mn at 3.23 Å", "Mn": "4 Br (1 at 2.48, 1 at 2.49 and 2 at 2.55 Å) and 1 Ag at 3.23 Å [MnBr₄ tetrahedron, angles 93 to 121°]", "Br1": "1 Mn at 2.49 Å, 1 Ag at 2.66 Å (Mn–Br–Ag 94°) and 1 Tl at 3.38 Å", "Br2": "1 Mn at 2.48 Å and 4 Tl (1 at 3.26, 1 at 3.66 and 2 at 3.80 Å)", "Br3": "1 Mn at 2.55 Å, 2 Ag at 2.80 and 2.93 Å and 2 Tl at 3.40 and 3.50 Å"}, "shortest_distances_of_other_pairs_Å": {"Tl–Mn": 3.84}, "lowest_mixture_of_other_formulas": [{"formula": "TlMnBr3", "space_group": "Pnma", "share_of_atoms": 0.714, "formation_energy_eV_per_atom": -1.159, "structure_is_by_analogy": true}, {"formula": "AgBr", "space_group": "Fm-3m", "share_of_atoms": 0.286, "formation_energy_eV_per_atom": -0.436, "structure_is_from": "the Materials Project"}], "energy_above_that_mixture_meV_per_atom": 71}, "structure": {"cell": {"a": 6.507, "b": 7.354, "c": 8.937, "beta": 104.37}, "sites": [["Tl", "2e", 0.2127, 0.25, 0.0467], ["Ag", "2e", 0.1718, 0.25, 0.5256], ["Mn", "2e", 0.7656, 0.25, 0.6734], ["Br", "2e", 0.5145, 0.25, 0.4136], ["Br", "2e", 0.6338, 0.25, 0.9113], ["Br", "4f", 0.0447, -0.0014, 0.7198]], "relaxed_in": "r²SCAN+U+rVV10 (U = 1.7 eV on Mn)", "before_relaxation": {"source": "a calculated one from the Alexandria database", "space_group": "P2_1/m", "cell": {"a": 6.618, "b": 7.788, "c": 9.029, "beta": 102.94}, "sites": [["Tl", "2e", 0.2177, 0.25, 0.0455], ["Ag", "2e", 0.1445, 0.25, 0.5138], ["Mn", "2e", 0.7676, 0.25, 0.6793], ["Br", "2e", 0.5123, 0.25, 0.4336], ["Br", "2e", 0.6484, 0.25, 0.9202], ["Br", "4f", 0.0326, 0.0069, 0.7176]]}}, "notes_on_the_results": {"notes": ["Through its 9 Br, Tl shares faces with 2 Tl, 1 Ag and 1 Mn, edges with 2 Tl, 1 Ag and 2 Mn, and corners with 4 Tl, 4 Ag and 2 Mn. Through its 5 Br, Ag shares a face with 1 Tl, edges with 1 Tl, 2 Ag and 1 Mn, and corners with 4 Tl and 3 Mn. Through its 4 Br, Mn shares a face with 1 Tl, edges with 2 Tl and 1 Ag, and corners with 2 Tl and 3 Ag.", "In rougher runs, whose k-points may differ, another magnetic order lies only 1.7 meV per Mn above the one that is given, and has a gap in r²SCAN+U+rVV10 that is about 0.3 eV wider.", "Occupations of the d shells' natural orbitals, out of 1 for each spin, with U = 1.7 eV on Mn: Mn, majority 1.00 × 3, 0.99 × 2 and minority 0.08 × 2, 0.07, 0.03 × 2.", "The band gap is indirect, from Γ to the zone-boundary point k = (0, 0, 0.5). The least direct gap lies at the zone-boundary point k = (0, 0, 0.5). Here k is in the reciprocal axes of the conventional cell."]}, "run_times": {"relaxation_and_ground_state": ["The learned potential PET-OMat, first guess at the structure, which DFT may not use (14 atoms): 10 s on 4 vCPUs (AMD EPYC).", "Our DFT code, r²SCAN+U+rVV10 single point, 6 runs (14 atoms, spin-polarised): from 14 s (18 k-points, light settings) to 39 s (16 k-points, light settings) on 4 vCPUs (Intel Xeon), summing to 2.3 min.", "Our DFT code, r²SCAN+U+rVV10 single point, 8 runs (28 atoms, spin-polarised, light settings): from 9 s (8 k-points) to 17 s (9 k-points) on 16 vCPUs (Intel Xeon), summing to 1.8 min.", "Our DFT code, r²SCAN+U+rVV10 relaxation, 3 runs (14 atoms, spin-polarised): from 25 s (24 k-points, 7 steps) to 31 s (90 k-points, 2 steps) on 16 vCPUs (Intel Xeon), summing to 83 s.", "Our DFT code, r²SCAN+U+rVV10 single point with band energies, 3 runs (14 atoms, spin-polarised): from 10 s (18 k-points, bands at 13 k-points) to 57 s (90 k-points, bands at 53 k-points) on 16 vCPUs (Intel Xeon), summing to 2.0 min.", "Our DFT code, r²SCAN+U+rVV10+SOC single point with band energies, 2 runs (14 atoms, 18 k-points): 35 s (bands at 13 k-points) and 54 s (with a search for the band edges over many further k-points) on 16 vCPUs (Intel Xeon).", "Together these used 2.0 vCPU-hours."]}}